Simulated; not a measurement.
{"formula": "Ag3In2(PO4)3", "space_group": "C2/c", "property": "vacancy", "of": {"defect": "O vacancy", "site": ["O", "8f", 0.1386, 0.0727, 0.3344], "charge": 0}, "method": {"name": "r²SCAN supercell, relaxed in a fixed cell", "program": "dft", "known_error": "In 25 pure metals the vacancy's energy was 0.3 eV from the measured one on average and up to 1.1 eV off, and O's in twelve oxides 0.8 eV and up to 1.9; no alloy or metallic compound was checked, and of magnetic compounds only two oxides, whose O vacancies were 0.3 and 0.9 eV too high."}, "notes": ["It is in a supercell of 120 atoms that repeats every 11.7 Å.", "In the compound the chemical potential of O is at most its element's, and wherever it is lower, the vacancy costs less by as much.", "Only the neutral defect was calculated, though in a crystal with a gap a charged one may cost less.", "An element's sites are numbered in the order in which the structure lists them.", "The remaining notes are on the crystal's structure and ground state.", "r²SCAN puts Cu's and Ag's filled d levels too high, so such a compound's gap is typically 0.8 to 1.5 eV too narrow, and can close."], "values": {"formation_energy_with_its_atom_put_in_its_element_eV": 3.6, "the_same_with_no_atom_moved_eV": 4.32, "element_as": "O₂ molecules", "change_of_net_moment_muB": 0.0}, "structure": {"cell": {"a": 12.635, "b": 12.875, "c": 6.621, "beta": 113.61}, "sites": [["Ag", "4a", 0, 0, 0], ["Ag", "4e", 0, 0.2188, 0.25], ["Ag", "4e", 0, 0.4976, 0.25], ["In", "8f", 0.2276, 0.3439, 0.1533], ["P", "4e", 0, 0.7695, 0.25], ["P", "8f", 0.2401, 0.3986, 0.6371], ["O", "8f", 0.0522, 0.3009, 0.9555], ["O", "8f", 0.0904, 0.1583, 0.7203], ["O", "8f", 0.1386, 0.0727, 0.3344], ["O", "8f", 0.1684, 0.4984, 0.6298], ["O", "8f", 0.1758, 0.3383, 0.4205], ["O", "8f", 0.241, 0.329, 0.8307]], "relaxed_in": "r²SCAN", "starting_structure": "a calculated one from the Materials Project"}, "ground_state": {"method": "r²SCAN", "program": "dft", "energy_above_hull_meV_per_atom": 0, "magnetic_order": "none"}, "notes_on_the_results": {"notes": ["Of the sites that DFT relaxed, the cheapest is O3.", "Relaxing moves the nearest atom, P, by 0.23 Å inwards. The distances that shorten by 0.4 Å or more, to under 3.6 Å, are 1 Ag–Ag from 3.27 to 2.78 Å, 1 Ag–P from 3.46 to 2.46 Å, 1 Ag–O from 3.72 to 3.19 Å, 1 Ag–O from 3.92 to 3.26 Å and 1 Ag–O from 3.86 to 3.39 Å. One further Ag atom moves by 0.7 Å.", "The crystal's gap in r²SCAN is 1.67 eV, and the vacancy leaves no level deep in it, and no free electrons or holes. Its filled levels lie in the valence band or near it, so any electrons that it frees lie that low, which doesn't rule out a deep donor.", "A learned potential (PET-OMat) gave DFT its first guesses, and found no other low minimum by pushing the atoms around this vacancy. From the undistorted crystal, DFT reached the same energy. Also relaxed: O5, 0.73 eV higher (its largest move is In's 0.33 Å and its shortest new contact is In–P at 2.71 Å); O2, 0.82 eV higher (its largest move is In's 0.33 Å and its shortest new contact is In–P at 2.85 Å); O4, 0.87 eV higher (its largest move is O's 0.39 Å and its shortest new contact is Ag–O at 2.47 Å); O1, 0.92 eV higher. A further site was relaxed only with that potential, which puts O6 higher, though it can misrank them."]}, "run_times": {"this_property": ["The learned potential PET-OMat, relaxations of a supercell with a vacancy (119 atoms, 6 defect positions): 2.5 min on 16 vCPUs (Intel Xeon).", "r²SCAN relaxation in a fixed cell, 11 runs (6 k-points): from 49 s (119 atoms, 7 steps) to 3.3 min (119 atoms, 15 steps) on 16 vCPUs, summing to 19 min.", "r²SCAN single point, 27 runs: from 19 s (40 atoms, 48 k-points) to 4.7 min (119 atoms, 6 k-points, spin-polarised) on 16 vCPUs, summing to 41 min.", "r²SCAN single point (40 atoms, 18 k-points): 24 s on 4 vCPUs (Intel Xeon).", "Together these used 16 vCPU-hours.", "Its runs, timed or not, include those on the perfect crystal, but not any shared ones behind its element's energy."]}}